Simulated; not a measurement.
{"formula": "Tl3Tm2BiSe6", "space_group": "C2/m", "property": "relaxed structure and formation energy", "method": {"name": "r²SCAN+rVV10", "program": "Our DFT code, and our DFT code for spin–orbit coupling"}, "notes": ["A learned potential took the relaxation's first steps, and DFT finished it. No distortion of lower symmetry was looked for, except any that an order of spins or orbitals brings, so the crystal may be unstable against one.", "The values with spin–orbit coupling rest on a further run, with no atom moved. All the others leave it out. In our tests on four compounds of Pb, formation energies lay 0.12 eV per atom below measured enthalpies on average without the coupling, and 0.03 below with it.", "The hull is built from a list of measured and predicted phases of these elements, in the same method. Most of those were relaxed by a learned potential and then loosely by DFT, which in a few left the potential's cell as it was.", "A label such as Tl1 counts that element's sites, in the structure's order.", "Our list of phases has no other structure of this formula, so none was compared.", "Tm is calculated as trivalent, with its 4f electrons held in the core, so their moment and levels are left out. Its PAW file is pslibrary's, regenerated with an added f projector that was set by agreement with VASP.", "Without spin–orbit coupling, the gap in r²SCAN+rVV10 of a compound of Pb, Bi or Po can be far wider than the real one, as it is in PbTe and Bi₂Te₃.", "With spin–orbit coupling a gap in r²SCAN+rVV10 is usually too narrow, so it needn't be nearer the real one than the gap without."], "structure": {"cell": {"a": 7.163, "b": 12.407, "c": 8.014, "beta": 107.3}, "sites": [["Tl", "2a", 0, 0, 0], ["Tl", "4g", 0, 0.3358, 0], ["Tm", "4h", 0, 0.167, 0.5], ["Bi", "2d", 0, 0.5, 0.5], ["Se", "4i", 0.2236, 0, 0.7057], ["Se", "8j", 0.2416, 0.3276, 0.7074]], "relaxed_in": "r²SCAN+rVV10", "before_relaxation": {"source": "a calculated one from the Alexandria database", "space_group": "C2/m", "cell": {"a": 7.272, "b": 12.595, "c": 8.106, "beta": 107.37}, "sites": [["Tl", "2a", 0, 0, 0], ["Tl", "4g", 0, 0.3351, 0], ["Tm", "4h", 0, 0.1669, 0.5], ["Bi", "2d", 0, 0.5, 0.5], ["Se", "4i", 0.2233, 0, 0.7045], ["Se", "8j", 0.2408, 0.3277, 0.7055]]}}, "values": {"formation_energy_eV_per_atom": -1.228, "energy_above_hull_meV_per_atom": 2, "band_gap_eV": 0.85, "gap_is_direct": false, "least_direct_gap_eV": 1.69, "density_g_per_cm3": 7.98, "volume_Å3_per_atom": 28.33, "magnetic_order_without_4f_moments": "none", "formation_energy_with_spin_orbit_eV_per_atom": -1.167, "band_gap_with_spin_orbit_eV": 0.45, "least_direct_gap_with_spin_orbit_eV": 1.15, "dimensions_of_bonding": 3, "is_polar": false, "nearest_neighbours_Å": {"Tm–Se": 2.83, "Bi–Se": 2.93, "Tl–Se": 3.22}, "neighbours": {"Tl1": "6 Se (2 at 3.22 and 4 at 3.30 Å) [TlSe₆ octahedron, angles 77 to 103°]", "Tl2": "6 Se (2 at 3.23, 2 at 3.29 and 2 at 3.30 Å) [TlSe₆ octahedron, angles 77 to 104°]", "Tm": "6 Se at 2.83 Å [TmSe₆ octahedron]", "Bi": "6 Se (2 at 2.93 and 4 at 2.94 Å) [BiSe₆ octahedron, angles 86 to 94°]", "Se1": "2 Tm at 2.83 Å, 1 Bi at 2.93 Å and 3 Tl (1 at 3.22 and 2 at 3.29 Å)", "Se2": "2 Tm at 2.83 Å, 1 Bi at 2.94 Å and 3 Tl (1 at 3.23 and 2 at 3.30 Å)"}, "lowest_mixture_of_other_formulas": [{"formula": "TlTmSe2", "space_group": "R-3m", "share_of_atoms": 0.667, "formation_energy_eV_per_atom": -1.592, "structure_is_from": "the Materials Project"}, {"formula": "TlBiSe2", "space_group": "R-3m", "share_of_atoms": 0.333, "formation_energy_eV_per_atom": -0.505, "structure_is_from": "the Materials Project"}], "energy_above_that_mixture_meV_per_atom": 2}, "notes_on_the_results": {"notes": ["Through its 6 Se, each Tl shares edges with 6 Tl, 4 Tm and 2 Bi, and corners with 4 Tm and 2 Bi. Through its 6 Se, Tm shares edges with 6 Tl, 3 Tm and 3 Bi, and corners with 6 Tl. Through its 6 Se, Bi shares edges with 6 Tl and 6 Tm, and corners with 6 Tl.", "The formation energy is relative to hcp Tl, hcp Tm (with weak ferromagnetic 5d moments in r²SCAN+rVV10; another order or stacking of that metal may lie slightly lower), rhombohedral Bi and trigonal Se.", "Formation energies here have false steps from one lanthanide to the next. The energy above the hull mostly cancels these steps. These calculations overstate the lanthanides' contraction. In our r²SCAN tests against measured cells, insulators' volumes were typically 2% too large with Pr or Nd and 1 to 2% too small with Dy to Tm, against 0.5% too large with Y, La or Lu. Tm's empty 4f level may really lie below the conduction band, and narrow the gap.", "No moments survive from a start with parallel spins.", "The band gap is indirect, from the zone-boundary point k = (0, 0, 0.5) to the zone-boundary point k = (0, 1, 0). The least direct gap lies at the zone-boundary point k = (0, 0, 0.5). Here k is in the reciprocal axes of the conventional cell.", "The earlier builds can't add it with PAW files that hold 4f electrons in the core. The two runs' gaps are 0.44 eV with the coupling and 0.84 eV without it, and the gap that is given adds that change to the ground state's own."], "on_the_method": {"known_error": "On compounds with a large volume per atom in our tests, it missed measured formation enthalpies by 0.06 eV per atom and volumes by 1.7% on average. Its competing phases and elements may have used any of our builds. Put on one zero, their energies agreed within 0.13 meV per atom in nine of ten, but about one magnetic run in fifty ended in another state."}}, "run_times": {"relaxation_and_ground_state": ["The learned potential PET-OMat, first guess at the structure, which DFT may not use (12 atoms): 6 s on 4 vCPUs (Intel Xeon).", "Our DFT code, r²SCAN+rVV10 single point (12 atoms, 30 k-points, spin-polarised): 52 s on 4 vCPUs (Intel Xeon).", "Our DFT code, r²SCAN+rVV10 relaxation, 2 runs (12 atoms): 15 s (30 k-points, 5 steps) and 23 s (108 k-points, 4 steps) on 16 vCPUs (Intel Xeon).", "Our DFT code, r²SCAN+rVV10 single point with band energies, 2 runs (12 atoms, 30 k-points): 12 s (bands at 56 k-points) and 25 s (bands at 77 k-points) on 16 vCPUs (Intel Xeon).", "Our DFT code, r²SCAN+rVV10 single point with band energies (12 atoms, 3×3×3 k-mesh, bands at 11 k-points): 31 s on 4 vCPUs (Intel Xeon).", "Our DFT code, r²SCAN+rVV10+SOC single point with band energies (12 atoms, 3×3×3 k-mesh, bands at 11 k-points, with a search for the band edges over many further k-points): 4.1 min on 4 vCPUs (Intel Xeon).", "Together these used 42 vCPU-minutes."]}}